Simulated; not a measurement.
{"formula": "Ti5AuIn4", "space_group": "P4/mmm", "property": "electric field gradients and quadrupole couplings", "method": {"name": "r²SCAN", "program": "dft", "known_error": "These runs use the DFT code's usual PAW data, as the ground state did."}, "notes": ["The gradients are for atoms at rest. Vzz is the tensor's principal value of largest size. A coupling is the size of eQVzz/h, for the isotope's tabulated quadrupole moment Q (Stone, IAEA, INDC(NDS)-0833, 2021). A site's number counts its element's sites in the structure's order.", "Spin–orbit coupling is left out, which can move the gradients at and beside Au and In. In our tests it moved some heavy elements' by next to nothing, and Bi's in Bi₂Se₃ by over half.", "The gradients are those of the magnetic state, whose order, uneven filling of the orbitals or slight distortion can give a site a gradient or an asymmetry that the structure's symmetry forbids. Where it makes a site's atoms differ, the largest is given. An NQR line leaves out the hyperfine field of that order, which would split it.", "The remaining notes are on the crystal's structure and ground state.", "r²SCAN can give a metal moments that are too large, or that the real one lacks, and can choose the wrong order."], "caution": "The crystal's structure or ground state is in some doubt; see the notes after the results.", "structure": {"cell": {"a": 2.975, "c": 21.036}, "sites": [["Ti", "1a", 0, 0, 0], ["Ti", "2g", 0, 0, 0.2034], ["Ti", "2g", 0, 0, 0.4091], ["Au", "1d", 0.5, 0.5, 0.5], ["In", "2h", 0.5, 0.5, 0.1018], ["In", "2h", 0.5, 0.5, 0.3054]], "relaxed_in": "r²SCAN", "starting_structure": "a calculated one from the Alexandria database"}, "values": {"sites": {"Ti1": {"Vzz_1e21_V_per_m2": 3.43, "asymmetry": 0.0, "isotope": "49Ti", "quadrupole_coupling_size_MHz": 20.5, "highest_NQR_line_MHz": 4.39}, "Ti2": {"Vzz_1e21_V_per_m2": 3.36, "asymmetry": 0.0, "isotope": "49Ti", "quadrupole_coupling_size_MHz": 20.1, "highest_NQR_line_MHz": 4.3}, "Ti3": {"Vzz_1e21_V_per_m2": 1.88, "asymmetry": 0.0, "isotope": "49Ti", "quadrupole_coupling_size_MHz": 11.2, "highest_NQR_line_MHz": 2.41}, "Au": {"Vzz_1e21_V_per_m2": -20.0, "asymmetry": 0.0, "Vzz_axis": "along c", "isotope": "197Au", "quadrupole_coupling_size_MHz": 265, "highest_NQR_line_MHz": 132}, "In1": {"Vzz_1e21_V_per_m2": -13.7, "asymmetry": 0.0, "isotope": "115In", "quadrupole_coupling_size_MHz": 256, "highest_NQR_line_MHz": 42.6}, "In2": {"Vzz_1e21_V_per_m2": -13.7, "asymmetry": 0.0, "isotope": "115In", "quadrupole_coupling_size_MHz": 256, "highest_NQR_line_MHz": 42.7}}}, "ground_state": {"method": "r²SCAN", "program": "dft", "energy_above_hull_meV_per_atom": 18, "magnetic_order": "antiferromagnetic", "kind_of_order_is_decided_in_this_method": false}, "notes_on_the_results": {"notes": ["By Löwdin's projections in the DFT code, Au's d orbitals hold 9.56 electrons, and dxy + dx²−y² − (dxz + dyz)/2 − dz² is +0.04, with z along the axis of Vzz. These counts move charge from anions to cations, so they compare only between sites with like neighbours, and to about 0.03 electron. A positive imbalance makes Vzz more positive, but uneven p orbitals, which aren't counted, often outweigh it.", "The gradient at Au is less sure than the known error says. Those of linear gold(I) were 11 to 38% too small, and those of square-planar gold(III) up to 1.9 mm/s off, most of all where the measured one is near zero.", "At Ti1, Ti2, Ti3, In1 and In2, a coarser mesh of k-points may change the gradient by up to a quarter, or by 0.04 × 10²¹ V/m² where it is small.", "The remaining notes are on the crystal's structure and ground state.", "The magnetic order is undecided, since the lowest states are too close to rank with confidence."]}, "run_times": {"this_property": ["r²SCAN single point with electric field gradients (20 atoms, 484 k-points, spin-polarised): 2.9 min on 16 vCPUs (Intel Xeon).", "r²SCAN single point with electric field gradients on a coarser k-mesh as a check (20 atoms, 288 k-points, spin-polarised): 12 min on 4 vCPUs (Intel Xeon).", "r²SCAN single point (20 atoms, 288 k-points, spin-polarised): 97 s on 16 vCPUs (AMD EPYC).", "Together these used 2.0 vCPU-hours."]}}